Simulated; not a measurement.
{"formula": "Ni3Cu4Au2", "space_group": "C2/m", "property": "plasma frequency and Fermi velocity", "method": {"name": "r²SCAN", "program": "The DFT code and BoltzTraP2 26.3.1", "known_error": "In our tests on 28 metals, its plasma frequencies missed the measured ones by 13% in the median and were mostly too high, most of all in the magnets Fe and FeSn, at 1.7 and 2.6 times the measured."}, "notes": ["BoltzTraP2 interpolated the bands from 11740 irreducible k-points. The sums over the Fermi surface are at 300 K, without spin–orbit coupling. The plasma frequency is Drude's, unscreened. All electrons are taken to have one mean free path λ, which isn't calculated. Correlations that make electrons heavier are left out.", "These are the figures of the magnetic order that is given, and can change much with that order."], "caution": "The crystal's structure or ground state is in some doubt; see the notes after the results.", "structure": {"cell": {"a": 8.198, "b": 3.669, "c": 7.848, "beta": 108.24}, "sites": [["Ni", "2a", 0, 0, 0], ["Ni", "4i", 0.3399, 0, 0.4499], ["Cu", "4i", 0.0035, 0, 0.3421], ["Cu", "4i", 0.335, 0, 0.1112], ["Au", "4i", 0.331, 0, 0.7758]], "relaxed_in": "r²SCAN", "starting_structure": "a calculated one from the Alexandria database"}, "values": {"plasma_frequency_eV": 4.86, "rms_fermi_velocity_1e5_m_per_s": 4.68, "resistivity_times_mean_free_path_1e-16_ohm_m2": 11.7, "lowest_plasma_frequency_eV": 4.44, "highest_plasma_frequency_eV": 5.21, "resistivity_times_mean_free_path_along_best_axis_1e-16_ohm_m2": 10.6, "resistivity_times_mean_free_path_along_worst_axis_1e-16_ohm_m2": 13.8, "spin_polarisation_of_current_percent": 43}, "ground_state": {"method": "r²SCAN", "program": "dft", "energy_above_hull_meV_per_atom": 73, "magnetic_order": "ferromagnetic", "kind_of_order_is_decided_in_this_method": false}, "notes_on_the_results": {"notes": ["The plasma frequency is 5.21 eV at 16° from c, 4.91 at 16° from the normal to the bc plane and 4.44 along b, with a root mean square of 4.86.", "The resistivity times λ is 10.6 × 10⁻¹⁶ Ω m² at 6° from c, 11.1 at 6° from the normal to the bc plane and 13.8 along b, with a harmonic mean of 11.7.", "The mean plasma frequency is 4.12 eV for the majority spin and 2.59 eV for the minority spin, which add in squares. In these sums the two spins have 0.16 and 0.35 states per eV and atom, with root-mean-square velocities of 7.08 and 3.00 × 10⁵ m/s. With one relaxation time, the current's spin polarisation is 43%, in favour of the majority spin.", "The remaining notes are on the crystal's structure and ground state.", "The magnetic order is undecided, since the lowest states are too close to rank with confidence. DFT often gives a metal weak moments that the real one lacks, so this one's may not be real."]}, "run_times": {"this_property": ["r²SCAN single point with band energies, 42 runs (9 atoms, 800 k-points, spin-polarised): from 41 s (bands at 467 k-points) to 2.0 min (bands at 502 k-points) on 16 vCPUs (Intel Xeon), summing to 49 min.", "BoltzTraP2, band interpolation and Boltzmann transport, 3 runs (9 atoms, 14 bands): from 17 s (184 irreducible k-points) to 29 s (1,403 irreducible k-points) on 4 vCPUs (AMD EPYC), summing to 72 s.", "BoltzTraP2, band interpolation and Boltzmann transport, 2 runs (9 atoms, 14 bands): 59 s (4,016 irreducible k-points) and 7.6 min (11,740 irreducible k-points) on 32 vCPUs (Intel Xeon).", "Together these used 18 vCPU-hours."]}}